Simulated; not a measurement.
{"film": "amorphous Ga₂O₃", "guest": "Pb", "method": "Plane-wave PAW DFT in our DFT code, at Γ, in fixed periodic cells with one added atom of the guest. Many starts were proposed by a learned potential, and r²SCAN found every structure here, with a cutoff of 330 eV, coarse grids and a held total spin. Energies are single points at those structures, with a free spin and the program's search for lower electronic states, in r²SCAN, r²SCAN+rVV10 and PBEsol at 570 eV, and in HSE06 and DD-PBE0 at 510 eV. (The cutoffs are smooth, and the program's warnings quote their upper ends, 10% higher.) Another method may prefer another site, spin or path than r²SCAN's. DD-PBE0 is PBE0 with 1/ε∞ of exact exchange, here 0.29. A full shell with a wide gap was tested for a magnetic state only in r²SCAN. There is no spin–orbit coupling, and no thermal or zero-point term. A cell's highest filled and lowest empty Kohn–Sham levels are given where they lie at the guest, shifted for its images, which can put them outside the gap.", "cells": "The film is modelled by 6 periodic cells, with no surface, which were chosen from 8 for a low energy and a wide gap. First the learned potential PET-MAD-S 1.6 quenched them from the melt at a median rate of about 50 K/ps, with springs to keep hot anions from pairing. r²SCAN, in an earlier build of our DFT code, then aged each by keeping whichever of over 100 local disturbances lowered it, and r²SCAN+rVV10 relaxed it to zero stress. This record uses 2 of them.", "check_against_measurements": "We found no measured energy of solution or charge level to check these against. Ten ions' bonds in silica, two silicate glasses and As₂Se₃ were a mean of 3.7% from those in X-ray absorption, and mostly too long, which missed our mark of 3%. The measured ions have compensating charges nearby, which these lack, and six are in a glass of another composition.", "known_errors": "Cells scatter by a median 0.14 eV, and in 10 trials another seed's first search moved the stablest energy by a mean of 0.15 eV (each about 6% of a typical one), and at worst by 0.65 eV. In cells four times as large, 9 energies at charge +1 moved by a mean of 0.02 eV (about 1%), 16 at +2 by 0.10 eV (2%), and 10 at higher charges by 0.25 eV (5%), and at worst by 0.53 eV. About a tenth of charged sites have a potential that is centred away from the guest, and can be further off. VASP's r²SCAN, at the same structures, differed from 21 energies of solution by a mean of 0.04 eV (1.5%). A search twice as hard found a site over 0.1 eV lower for 16 of 81 charges, and ended that much higher for 3. Real films have rarer and deeper sites, and other defects, than a few small cells do, and their density may differ.", "film_alone": {"atoms_in_a_cell": {"Ga": 42, "O": 63}, "density_g_per_cm3": 5.33, "r²SCAN_permittivity_at_Γ_as_a_median_of_three_cells": {"static": 11.27, "optical": 3.47}, "gap_at_Γ_eV": {"r²SCAN": 2.6, "r²SCAN+rVV10": 2.55, "PBEsol": 1.95, "HSE06": 3.78, "DD-PBE0": 4.93}}, "definitions": "An energy of solution is that of moving one atom from its own crystal (fcc Pb, relaxed in each semilocal method on a dense mesh), or from the vacuum, to the lowest site found in a cell. Any electrons go to or from the middle of that method's gap. A real contact sets another Fermi level, and each eV higher adds the charge × 1 eV, so a negative energy needn't mean that the metal dissolves. A charge is the whole cell's, and needn't be the guest's oxidation state. Its images are corrected by Kumagai and Oba's scheme. Charges from 0 to +4 were tried. A learned potential relaxed over 100 starts in a cell, in its voids and its bonds, and at each charge r²SCAN relaxed the lowest few and some others. In cell 1 r²SCAN also started from low sites found there for Ag, Au and Sr. In cell 2 r²SCAN also started from low sites found there for Sc, Au and Sb. The guest replaces no atom, so a slow reaction with the film could end lower. A charge has values only if r²SCAN leaves no loose electron, hole or spin in the film in at least half of the cells, though the film's own bonds may take up or give a pair of electrons. A level under 0 or over the gap lies in a band. Two of the film's atoms count as bonded up to 0.33 Å over their covalent radii's sum, unless both are Si, Ge, B or P and they share two or more N, O or C neighbours. A bond is listed as broken or made only if their distance also changes by over 0.5 Å, and a metal's contacts with metals, Si or Ge aren't listed.", "stablest_charge_at_mid-gap": {"r²SCAN": "+2", "r²SCAN+rVV10": "+2", "PBEsol": "+2", "HSE06": "+2", "DD-PBE0": "+2"}, "its_mean_energy_of_solution_eV": {"from_its_crystal": {"r²SCAN": -2.67, "r²SCAN+rVV10": -2.99, "PBEsol": -2.63}, "from_the_free_atom": {"r²SCAN": -5.48, "r²SCAN+rVV10": -6.09, "PBEsol": -5.98, "HSE06": -5.48, "DD-PBE0": -5.63}}, "references'_moments_μB": {"the_free_atom": 2.0}, "mean_charge_levels_over_the_valence_edge_eV": {"r²SCAN": {"+4/+3": -0.34, "+3/+2": -0.26}, "r²SCAN+rVV10": {"+4/+3": -0.35, "+3/+2": -0.25}, "PBEsol": {"+4/+3": -0.5, "+3/+2": -0.44}, "HSE06": {"+4/+2": 0.49}, "DD-PBE0": {"+4/+2": 1.11}}, "methods_agree_on": {"the_stablest_charge": true, "the_sign_from_its_crystal": true, "the_sign_from_the_free_atom": true}, "by_charge": {"+2": {"mean_from_its_crystal_eV": {"r²SCAN": -2.67, "r²SCAN+rVV10": -2.99, "PBEsol": -2.63}, "mean_from_the_free_atom_eV": {"r²SCAN": -5.48, "r²SCAN+rVV10": -6.09, "PBEsol": -5.98, "HSE06": -5.48, "DD-PBE0": -5.63}, "r²SCAN_lowest_sites": {"cell 1": {"from_its_crystal_eV": -2.31, "charge_correction_in_that_eV": 0.49, "film's_bonds_changed": {"broken": {"Ga–O": 5}, "made": {"Ga–O": 3}}, "neighbours_Å": "O 2.27, O 2.38, O 2.46, O 2.53, O 2.64", "guest's_Bader_charge_e": 1.43, "cell's_moment_μB": 0, "highest_filled_level": {"over_the_film's_valence_edge_eV": -0.22, "share_on_the_guest": 0.22}, "atoms_within_3.6_Å_of_the_guest_xyz": "O -0.48 -1.77 -1.34; O -2.04 0.71 1.01; O -0.66 -1.92 1.39; O -1.58 1.06 -1.67; O 2.55 -0.65 -0.16; Ga -2.14 2.23 -0.34; O 1.62 0.11 -2.70; Ga 0.62 -1.53 -2.75; O 1.88 -0.85 2.53; Ga -0.45 -3.25 -0.01; O 0.03 1.96 2.74; Ga 1.53 0.96 2.93; O 1.40 -3.17 0.55"}, "cell 2": {"from_its_crystal_eV": -3.03, "charge_correction_in_that_eV": 0.56, "film's_bonds_changed": {"broken": {"Ga–O": 21}, "made": {"Ga–O": 21}}, "neighbours_Å": "O 2.36, O 2.36, O 2.49, O 2.59", "guest's_Bader_charge_e": 1.5, "cell's_moment_μB": 0, "highest_filled_level": {"over_the_film's_valence_edge_eV": -0.52, "share_on_the_guest": 0.12}, "atoms_within_3.6_Å_of_the_guest_xyz": "O 1.95 -0.81 -1.06; O -0.74 -2.16 -0.62; O 0.64 1.06 2.16; O -2.11 0.17 -1.49; O -2.63 -0.79 1.22; O 1.77 2.53 -0.21; O 0.07 2.07 -2.32; O -0.21 -1.03 -3.14; Ga 1.45 -1.65 -2.59; O 3.30 0.15 1.06; Ga -2.23 -2.68 0.48; Ga -1.81 -1.80 -2.43; Ga 2.10 2.02 -2.01; Ga -3.57 -0.33 -0.31"}}}, "+3": {"mean_from_its_crystal_eV": {"r²SCAN": -1.11, "r²SCAN+rVV10": -1.46, "PBEsol": -1.22}, "mean_from_the_free_atom_eV": {"r²SCAN": -3.92, "r²SCAN+rVV10": -4.56, "PBEsol": -4.56, "HSE06": -4.04, "DD-PBE0": -4.22}, "r²SCAN_lowest_sites": {"cell 1": {"from_its_crystal_eV": -0.85, "charge_correction_in_that_eV": 1.19, "film's_bonds_changed": {"broken": {"Ga–O": 5}, "made": {"Ga–O": 3}}, "neighbours_Å": "O 2.17, O 2.26, O 2.27, O 2.47, O 2.57", "guest's_Bader_charge_e": 1.68, "cell's_moment_μB": 1.0, "guest's_Hirshfeld_moment_μB": 0.27, "highest_filled_level": {"over_the_film's_valence_edge_eV": -0.68, "share_on_the_guest": 0.26}, "lowest_empty_level": {"over_the_film's_valence_edge_eV": -0.03, "share_on_the_guest": 0.27}, "atoms_within_3.6_Å_of_the_guest_xyz": "O -0.38 -1.63 -1.39; O -0.66 -1.73 1.30; O -1.84 0.89 0.99; O -1.43 1.16 -1.64; O 2.53 -0.43 -0.18; Ga -1.99 2.41 -0.38; Ga -0.36 -3.16 0.01; Ga 0.71 -1.35 -2.82; O 1.95 -0.66 2.48; O 1.70 0.30 -2.73; O 1.48 -2.96 0.56; O 0.14 2.15 2.71; Ga 1.64 1.15 2.93"}, "cell 2": {"from_its_crystal_eV": -1.37, "charge_correction_in_that_eV": 1.23, "film's_bonds_changed": {"broken": {"Ga–O": 20}, "made": {"Ga–O": 18}}, "neighbours_Å": "O 2.21, O 2.22, O 2.39, O 2.46, O 2.59", "guest's_Bader_charge_e": 1.75, "cell's_moment_μB": 1.0, "guest's_Hirshfeld_moment_μB": 0.24, "highest_filled_level": {"over_the_film's_valence_edge_eV": -0.67, "share_on_the_guest": 0.24}, "lowest_empty_level": {"over_the_film's_valence_edge_eV": -0.13, "share_on_the_guest": 0.24}, "atoms_within_3.6_Å_of_the_guest_xyz": "O 1.62 -0.33 -1.46; O -1.12 -1.63 -1.00; O 0.09 1.54 1.82; O 1.56 -1.73 0.80; O -2.08 1.19 -0.97; O 2.87 0.69 0.60; Ga 0.96 -1.05 -3.02; Ga -2.68 -2.04 0.08; O 1.28 3.08 -0.60; O -3.31 -0.39 0.88; Ga -0.22 0.68 3.41; O -1.72 -2.53 1.73; Ga 2.48 2.44 0.67; O -0.76 -0.47 -3.47; O 0.22 -1.13 3.39"}}}, "+4": {"mean_from_its_crystal_eV": {"r²SCAN+rVV10": 0.16, "PBEsol": 0.26}, "mean_from_the_free_atom_eV": {"r²SCAN+rVV10": -2.94, "PBEsol": -3.08, "HSE06": -2.68, "DD-PBE0": -2.92}, "r²SCAN_lowest_sites": {"cell 1": {"charge_correction_in_that_eV": 2.13, "film's_bonds_changed": {"broken": {"Ga–O": 6}, "made": {"Ga–O": 3}}, "neighbours_Å": "O 2.10, O 2.15, O 2.17, O 2.29, O 2.38", "guest's_Bader_charge_e": 2.03, "cell's_moment_μB": 0, "lowest_empty_level": {"over_the_film's_valence_edge_eV": -0.09, "share_on_the_guest": 0.27}}, "cell 2": {"charge_correction_in_that_eV": 2.21, "film's_bonds_changed": {"broken": {"Ga–O": 19}, "made": {"Ga–O": 18}}, "neighbours_Å": "O 2.10, O 2.12, O 2.19, O 2.27, O 2.39", "guest's_Bader_charge_e": 2.14, "cell's_moment_μB": 0, "lowest_empty_level": {"over_the_film's_valence_edge_eV": -0.11, "share_on_the_guest": 0.25}, "atoms_within_3.6_Å_of_the_guest_xyz": "O -1.01 -1.62 -0.87; O 1.55 -0.15 -1.44; O 0.16 1.36 1.72; O -1.80 1.14 -0.79; O 1.49 -1.69 0.79; O 2.96 0.61 0.59; Ga 1.00 -1.03 -3.00; Ga -2.62 -2.10 0.09; O 1.37 3.02 -0.62; O -3.23 -0.46 0.88; Ga -0.17 0.60 3.40; O -0.73 -0.48 -3.44; O -1.67 -2.60 1.75; Ga 2.60 2.37 0.62"}}}}, "charges_with_no_value": {"0": "In r²SCAN an electron lies in the film, away from the guest, in most or all of the cells.", "+1": "In r²SCAN an electron lies in the film, away from the guest, in most or all of the cells."}, "doubts": ["Some of these results are doubtful; see the notes after them."], "notes_on_the_results": {"doubts": ["At charge +3 in cell 2, the charge may only just stay at the guest, as it didn't in the search's first look, which can have been at another site."]}, "run_times": ["the guest's starting places, by geometry alone, 2 runs: 8 s each on 4 vCPUs (AMD EPYC 9755).", "relaxations with a learned potential, and not DFT, 20 runs (106 atoms): 5 to 28 s each on one shared H100.", "relaxations at each charge, in r²SCAN at the searches' cutoff, in our DFT code, 2 runs (106 atoms): 56 to 64 s each on one H100.", "relaxations at each charge, in r²SCAN at the searches' cutoff, in our DFT code, 8 runs (106 atoms): 128 to 401 s each on 4 vCPUs (AMD EPYC 9755).", "single points in r²SCAN, then r²SCAN+rVV10, then PBEsol, with the search for lower states, in our DFT code, 8 runs (105 to 106 atoms): 54 to 631 s each on 8 vCPUs (AMD EPYC, AMD EPYC 9755).", "single points in HSE06, then DD-PBE0, with the search for lower states, in our DFT code, 2 runs (105 atoms): 13 s each on one H200.", "relaxations of the film with the guest taken out, in r²SCAN at the searches' cutoff, in our DFT code, 5 runs (105 atoms): 172 to 460 s each on 4 vCPUs (AMD EPYC 9755).", "single points in r²SCAN, with the search for lower states, in our DFT code, 5 runs (105 atoms): 49 to 155 s each on 8 vCPUs (AMD EPYC 9755).", "single points in HSE06, then DD-PBE0, with the search for lower states, in our DFT code, 6 runs (106 atoms): 20 to 56 s each on one H100.", "the free atom in r²SCAN, in our DFT code (1 atoms): 520 s on 8 vCPUs (AMD EPYC).", "the free atom in r²SCAN+rVV10, in our DFT code (1 atoms): 533 s on 8 vCPUs (AMD EPYC).", "the free atom in PBEsol, in our DFT code (1 atoms): 472 s on 8 vCPUs (AMD EPYC).", "the free atom in HSE06, in our DFT code (1 atoms): 110 s on 8 vCPUs (AMD EPYC).", "the free atom in DD-PBE0, in our DFT code (1 atoms): 108 s on 8 vCPUs (AMD EPYC 9755).", "the guest's own crystal, relaxed in r²SCAN, in our DFT code (1 atoms): 16 s on 8 vCPUs (AMD EPYC).", "the guest's own crystal, relaxed in r²SCAN+rVV10, in our DFT code (1 atoms): 16 s on 8 vCPUs (AMD EPYC).", "the guest's own crystal, relaxed in PBEsol, in our DFT code (1 atoms): 12 s on 8 vCPUs (AMD EPYC)."]}